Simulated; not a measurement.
{"formula": "Nb2RuZn3", "space_group": "P6_3/mmc", "property": "plasma frequency and Fermi velocity", "method": {"name": "r²SCAN", "program": "The DFT code and BoltzTraP2 26.3.1", "known_error": "In our tests on 28 metals, its plasma frequencies missed the measured ones by 13% in the median and were mostly too high, most of all in the magnets Fe and FeSn, at 1.7 and 2.6 times the measured."}, "notes": ["BoltzTraP2 interpolated the bands from 630 irreducible k-points. The sums over the Fermi surface are at 300 K, without spin–orbit coupling. The plasma frequency is Drude's, unscreened. All electrons are taken to have one mean free path λ, which isn't calculated. Correlations that make electrons heavier are left out."], "structure": {"cell": {"a": 4.941, "c": 8.464}, "sites": [["Nb", "4f", "1/3", "2/3", 0.051], ["Ru", "2a", 0, 0, 0], ["Zn", "6h", 0.8305, 0.661, 0.25]], "relaxed_in": "r²SCAN", "starting_structure": "a calculated one from the Alexandria database"}, "values": {"plasma_frequency_eV": 2.97, "rms_fermi_velocity_1e5_m_per_s": 2.52, "resistivity_times_mean_free_path_1e-16_ohm_m2": 15.6, "lowest_plasma_frequency_eV": 2.85, "highest_plasma_frequency_eV": 3.19, "resistivity_times_mean_free_path_along_best_axis_1e-16_ohm_m2": 13.3, "resistivity_times_mean_free_path_along_worst_axis_1e-16_ohm_m2": 17.0}, "ground_state": {"method": "r²SCAN", "program": "dft", "energy_above_hull_meV_per_atom": 104, "magnetic_order": "none"}, "notes_on_the_results": {"notes": ["The plasma frequency is 2.85 eV in the ab plane and 3.19 along c, with a root mean square of 2.97. On their own k-mesh, these sums have 0.79 states per eV and atom at the Fermi level.", "The resistivity times λ is 17.0 × 10⁻¹⁶ Ω m² in the ab plane and 13.3 along c, with a harmonic mean of 15.6."]}, "run_times": {"this_property": ["r²SCAN single point with band energies (12 atoms, 320 k-points, bands at 56 k-points): 23 s on 4 vCPUs (Intel Xeon).", "r²SCAN single point with band energies, 6 runs (12 atoms, 320 k-points): from 8 s (bands at 105 k-points) to 33 s (bands at 320 k-points) on 16 vCPUs (Intel Xeon), summing to 1.9 min.", "BoltzTraP2, band interpolation and Boltzmann transport, 4 runs (12 atoms): from 4 s (9 bands, 56 irreducible k-points) to 7 s (10 bands, 630 irreducible k-points) on 4 vCPUs, summing to 20 s.", "Together these used 33 vCPU-minutes."]}}